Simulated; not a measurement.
{"material": "amorphous Si₇₂Ba₂₈ oxynitride with 40% N", "nominal_atomic_percent": {"Ba": 11.51, "N": 23.56, "O": 35.34, "Si": 29.59}, "how_its_cells_were_made": "The learned potential PET-MAD-S 1.6 cooled 6 melts of about 102 atoms (starting temperature 3900 to 4400 K) at 86 to 97 K/ps, with its pressure corrected to DFT's, to 45% of their starting temperature, and then to 300 K in a few ps. VASP, in r²SCAN+rVV10 without spin, then relaxed each glass's atoms and volume at 0 K. Springs kept the hot anions from pairing. So fast a quench leaves more disorder than a real glass has, and the composition may really crystallise or unmix.", "cells": 6, "density": {"method": "The volume that VASP's r²SCAN+rVV10 gave after the learned potential's quench.", "known_error": "It was 4% from the measured density (root mean square) in 45 oxide glasses and dense films.", "g_per_cm3": 3.72}, "thermal_conductivity": {"method": "Calculated by the harmonic theory of Allen and Feldman, in r²SCAN+rVV10 without spin, by our plane-wave PAW DFT code. That relaxed each cell's atoms again at its volume, to 0.003 eV/Å, and found its force constants by perturbation theory, at 500 eV and Γ. They were interpolated to 4×4×4 wavevectors, with the long-ranged forces of the Born charges. A mode's diffusivity sums its couplings to the others by the heat flux, and we gave that sum's delta function a Gaussian's standard deviation of 1.4 meV, which is four spacings of the lower half of the modes. The modes have Bose–Einstein statistics, and the structure is frozen at every temperature. Anharmonicity, the long free paths of sound waves, any electrons' heat and a film's interfaces are left out.", "known_error": "It usually reads low, and it failed its check on films. For about 55 bulk oxide glasses at room temperature, it gave a median 0.8 of the measured value, and 0.65 to 1.1 for eight in ten. About a quarter of those were measured as diffusivities, which we multiplied by our own heat capacities. For 19 oxide and nitride films the median was 0.8 too, but that range was 0.5 to 1.6, and it predicted the changes between one laboratory's films no better than assuming none. In–Zn and In–Ga–Zn oxides read 0.45 to 0.75, and no oxide of Hf or Zr could be checked. Other temperatures are nearly unchecked, and the cold values can be much lower still, as Si₃N₄'s was at 100 K.", "numerical_tests": "In tests on three to fourteen oxide cells each, other k-points, a higher cutoff or HSE06 moved the value at 300 K by under 2%. Twice the atoms moved Al₂O₃'s by 2%, and SiO₂'s by −1 ± 8%. VASP's force constants, with our own sum, agreed within 3% in two cells.", "at_300_k_w_per_m_k": 0.69, "its_standard_error_over_the_cells": 0.02, "by_cell_at_300_k_w_per_m_k": {"1": 0.676, "2": 0.689, "3": 0.706, "4": 0.671, "5": 0.637, "6": 0.759}, "thermal_diffusivity_at_300_k_mm2_per_s": 0.384, "by_temperature_w_per_m_k": {"100 K": 0.334, "150 K": 0.469, "200 K": 0.566, "250 K": 0.637, "300 K": 0.69, "400 K": 0.761, "500 K": 0.805, "600 K": 0.834}}, "minimum_thermal_conductivity": {"method": "Cahill and Pohl's formula, for comparison, with the speeds of sound from Voigt's averages of VASP's r²SCAN+rVV10 elastic constants. For those a learned potential proposed how the ions follow a strain.", "known_error": "For about 75 oxides and nitrides, the value at 300 K was a median 1.0 times the measured one, and 0.7 to 1.6 for eight in ten. Such cells' Young's moduli average about a fifth under the measured ones, so the speeds are probably a tenth low.", "longitudinal_and_transverse_speeds_km_per_s": [5.43, 2.99], "at_300_k_w_per_m_k": 0.94, "at_high_temperature_w_per_m_k": 1.1}, "thermodynamics": {"method": "Our harmonic sums over the same r²SCAN+rVV10 modes of our DFT code, at constant volume.", "known_error": "They weren't checked against measurements. They leave out anharmonicity, expansion, the glass transition and the configurational entropy.", "heat_capacity_j_per_g_k": {"100 K": 0.197, "150 K": 0.288, "200 K": 0.365, "250 K": 0.429, "300 K": 0.483, "400 K": 0.562, "500 K": 0.615, "600 K": 0.65}, "vibrational_entropy_at_300_k_j_per_k_and_mole_of_atoms": 17.0, "zero_point_energy_mev_per_atom": 92.7}, "vibrations": {"method": "Our sums over the same harmonic r²SCAN+rVV10 modes and Allen–Feldman diffusivities of our DFT code, with the cells pooled. A participation ratio is 1 where all atoms share a mode's energy equally.", "known_error": "They weren't checked against measurements. In four cells of various glasses, VASP's wavenumbers agreed within about 5 cm⁻¹ (root mean square). So small a cell describes the lowest band poorly, and overstates a localised mode's participation ratio.", "columns": ["per cent of the modes", "their mean diffusivity in mm²/s", "per cent of the conductivity at 300 K", "their mean participation ratio at Γ", "per cent of the infrared intensity at Γ, by the Born charges of every cell"], "by_wavenumber_per_cm": {"0 to 100": [10.7, 0.46, 20.0, 0.11, 1.3], "100 to 200": [12.6, 0.473, 23.3, 0.37, 2.8], "200 to 300": [11.4, 0.454, 18.8, 0.41, 1.7], "300 to 400": [11.8, 0.427, 16.4, 0.44, 3.9], "400 to 500": [11.5, 0.344, 11.2, 0.43, 8.1], "500 to 600": [5.9, 0.221, 3.1, 0.34, 4.2], "600 to 700": [6.3, 0.197, 2.4, 0.27, 5.3], "700 to 800": [6.7, 0.171, 1.8, 0.25, 10.8], "800 to 900": [6.3, 0.145, 1.1, 0.17, 16.7], "900 to 1000": [6.7, 0.162, 1.0, 0.15, 20.0], "1000 to 1100": [5.8, 0.207, 0.8, 0.14, 15.6], "1100 to 1200": [3.4, 0.139, 0.2, 0.07, 6.4], "1200 to 1300": [0.6, 0.061, 0.0, 0.03, 1.7], "1300 to 1400": [0.3, 0.056, 0.0, 0.02, 1.4]}}, "dielectric_response": {"method": "Perturbation theory in r²SCAN+rVV10 by our DFT code, on a shifted 2×2×2 mesh, with the ions' part from the harmonic modes at Γ. One soft mode can dominate that part in a cell, so these are medians over every cell.", "known_error": "These weren't themselves checked against measurements. In 356 oxide cells both constants were a median 2% above those of a method in VASP, whose static constant erred by about 25% against measured oxides. That one was 1.6 to 1.8 times too high for five of nine films with much La or Zr, and only 0.4 to 0.6 of the four highest measured constants, those of Nb₂O₅, SrTa₂O₆, LaLuO₃ and a bismuth borate.", "electronic_dielectric_constant": 3.19, "static_dielectric_constant": 10.9, "mean_born_charges_e": {"Ba": 2.68, "N": -2.24, "O": -1.94, "Si": 3.07}}, "run_times": ["r²SCAN+rVV10 relaxation, perturbation theory with a field and Allen–Feldman sums in our DFT code, 6 runs (100 to 103 atoms): 460 to 542 s each on 16 vCPUs (AMD EPYC, Intel Xeon)."]}